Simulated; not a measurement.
{"material": "amorphous SiO₂/largely crystalline HfO₂ with an oxide layer of 75% Na and 25% Sn", "family": "dipole layers between amorphous silica and largely crystalline hafnia", "design": {"dopant": "Sn", "codopant": "Na", "share": 75}, "added_cations_1e14_per_cm2": {"Na": 5.44, "Sn": 1.81}, "method": "Learned potentials made this structure. NEP89 quenched the two films, and PET-MAD relaxed them, and then, with every mass set to 25 u, melted the middle of the stack at 5000 K, held it at 3200 K for 4.5 ps, cooled it to 1400 K in 9 ps and then to 100 K, and relaxed it. r²SCAN at 500 eV (PAW, Γ point, dipole correction) then relaxed it for up to 12 steps, towards 0.12 eV/Å. Atoms tagged 0 stayed where the potentials put them, and those tagged 2 moved as one body. The undoped stacks' and crystalline oxides' values were calculated beforehand in the DFT code, with the same PAW files. A threshold shift is the vacuum step of a blank, which is the same stack with a layer of HfO₂, less this stack's.", "check_against_measurements": "This method missed its check: for six elements, differences between mean shifts were 0.32 V off, where 0.25 was allowed and predicting no change gives 0.44. That supports a large change's direction, and not its size. The other quantities are unchecked. No measured shift was compared for Na. No measured shift was compared for Sn.", "limits": "There is no silicon channel, gate metal or fixed charge, and the layer was put at the interface by hand. The potentials have no explicit long-range electrostatics. PET-MAD's energies favour large dipoles more than r²SCAN's do, so it probably exaggerates differences between layers. The slab's free faces can set its gap. The melt's height is fixed by an assumed volume for each oxide, which the added thickness mostly repeats.", "note": "This is one small glass. Its step scatters from glass to glass by 0.6 to 1.2 V, depending on the layer, so only the mean of many is a prediction. A state's shares are as the DFT code divides it among the atoms, and another division would give other shares.", "zero_of_the_shifts": "The blank only adds HfO₂ to HfO₂, which should shift nothing, yet its vacuum step lies 0.26 ± 0.05 V from that of the stack with no layer, for an unknown cause. So the zero of these shifts is unsure by about that much, and those from the blank were mostly more negative than the measured ones.", "threshold_shift_of_all_cells_V": {"mean": -1.238, "standard_error": 0.077, "cells": 121, "mean_from_the_stack_with_no_layer": -0.966}, "r2SCAN": {"vacuum_step_hafnia_less_silica_eV": -1.482, "slab_gap_eV": 3.215, "highest_filled_state_shares": {"O": 0.92, "Si": 0.06, "Hf": 0.0, "Na": 0.02, "Sn": 0.0}, "lowest_empty_state_shares": {"O": 0.59, "Si": 0.04, "Hf": 0.06, "Na": 0.07, "Sn": 0.25}, "threshold_shift_V": 0.143, "largest_force_left_eV_per_angstrom": 0.076, "dopants": {"Na": {"effective_coordination_number": 4.11, "oxygen_bond_angstrom": 2.36, "share_of_its_oxygens_on_Si": 0.65, "share_of_its_oxygens_on_Hf": 0.35}, "Sn": {"effective_coordination_number": 4.42, "oxygen_bond_angstrom": 1.985, "share_of_its_oxygens_on_Si": 0.38, "share_of_its_oxygens_on_Hf": 0.38}}, "Si_O_Si_bridges": 44, "oxygens_on_one_Si": 8, "O_O_bonds": 0}, "structure_from_the_learned_potentials": {"cell_angstrom": [10.5, 10.5, 29.0], "elements": "O Si O O O O Si O O O Si O O O Si O O Si O Si O Si O O O Si O Si Si O Si Si O O O O Si O O O O O Si O O O O O Si Si Si Si O O O O O O O O Si O O Si Si Si O O Si O Si O Hf O O O Hf Hf Hf O O O Hf Hf O O O Hf Hf O O Hf O O O O Hf O O Hf Hf Hf O O O O O O Hf O Hf O O O O O Hf O Hf Hf O Hf O Hf O O O O O O Hf O Hf O O O O O Hf Hf O O O O Na Na O Na Na Na Sn Na O O O Sn O O O", "tags": "101011110110010110111010100010111101110000100001001010100100000101101100222222211122122112121111122112221122211121212121212121212211221212111211111111111111111", "positions_angstrom": [[5.689, 2.208, 13.529], [9.276, 6.598, 9.044], [1.13, 10.082, 10.122], [2.996, 5.014, 5.327], [6.622, 1.154, 11.415], [8.309, 8.265, 12.72], [8.707, 4.025, 12.442], [9.159, 0.883, 10.514], [1.563, 6.036, 7.058], [8.723, 6.497, 10.564], [0.065, 0.422, 11.072], [9.256, 2.443, 7.612], [2.486, 1.594, 9.051], [10.357, 9.984, 12.358], [8.118, 1.306, 7.5], [7.359, 9.419, 10.338], [4.135, 5.313, 12.396], [5.619, 5.34, 8.598], [3.257, 0.13, 11.541], [2.634, 0.262, 10.039], [7.236, 3.646, 11.825], [3.418, 9.474, 7.581], [3.197, 3.231, 13.537], [8.483, 7.932, 8.526], [4.791, 9.052, 13.194], [4.455, 5.193, 6.03], [5.246, 6.572, 5.668], [1.819, 4.564, 6.394], [4.218, 2.165, 14.293], [4.248, 5.209, 7.688], [3.415, 9.935, 13.056], [0.739, 3.351, 10.573], [3.254, 7.005, 15.093], [9.896, 3.951, 11.295], [0.328, 7.123, 8.99], [6.347, 6.814, 11.92], [9.433, 9.219, 13.462], [2.114, 4.053, 11.145], [0.644, 3.569, 8.899], [4.739, 2.2, 7.744], [10.146, 8.079, 6.616], [4.772, 8.794, 7.005], [7.962, 6.85, 11.98], [6.522, 4.073, 8.079], [7.016, 1.912, 6.466], [3.622, 9.763, 9.184], [6.17, 6.789, 8.126], [8.748, 10.424, 14.342], [5.922, 2.996, 6.988], [5.887, 7.631, 6.752], [7.591, 0.439, 10.284], [8.675, 8.676, 7.1], [2.171, 9.007, 13.454], [8.685, 10.321, 7.149], [0.888, 1.832, 11.185], [0.257, 4.085, 6.291], [2.465, 3.141, 6.916], [8.549, 5.604, 12.909], [2.119, 8.528, 7.434], [7.323, 1.287, 8.915], [10.026, 3.853, 7.745], [3.101, 0.407, 6.848], [5.366, 3.873, 5.728], [4.902, 6.287, 11.325], [0.922, 7.451, 7.497], [6.053, 2.546, 11.966], [4.607, 2.96, 11.323], [9.201, 5.213, 8.145], [3.461, 3.879, 12.059], [5.409, 5.257, 10.15], [3.167, 1.871, 7.596], [7.318, 8.254, 6.262], [9.713, 2.449, 22.143], [8.358, 9.453, 23.604], [3.107, 5.948, 23.614], [8.358, 5.948, 23.605], [9.726, 5.948, 22.137], [7.056, 4.196, 23.243], [9.726, 9.45, 22.135], [9.355, 7.688, 17.882], [4.448, 2.596, 15.792], [6.558, 8.446, 18.905], [1.811, 7.698, 23.244], [7.063, 7.699, 23.235], [5.514, 9.441, 15.953], [8.299, 0.713, 21.654], [5.908, 2.451, 23.672], [0.255, 2.287, 18.17], [8.138, 7.564, 19.515], [3.05, 4.191, 21.663], [2.084, 2.805, 18.832], [1.803, 0.701, 23.251], [0.039, 2.279, 16.206], [3.922, 9.495, 19.872], [9.942, 4.253, 18.126], [7.295, 5.773, 19.043], [5.182, 9.473, 17.897], [0.655, 2.449, 23.673], [5.578, 4.196, 21.859], [5.694, 2.256, 17.452], [3.518, 4.196, 19.428], [4.473, 5.949, 22.141], [0.33, 4.196, 21.86], [5.918, 5.954, 23.663], [1.2, 7.983, 18.999], [9.574, 2.366, 19.971], [3.062, 7.701, 21.659], [5.577, 0.703, 21.859], [4.461, 2.45, 22.15], [9.665, 6.007, 20.044], [3.048, 0.905, 19.49], [4.341, 5.976, 20.079], [5.919, 9.447, 23.665], [7.26, 2.167, 16.157], [5.588, 7.7, 21.847], [9.32, 0.672, 17.865], [7.056, 0.702, 23.242], [4.122, 0.806, 17.829], [4.473, 9.45, 22.143], [0.057, 9.44, 18.118], [3.099, 2.452, 23.632], [3.104, 7.502, 19.46], [8.3, 4.19, 21.655], [8.415, 4.267, 19.527], [0.666, 5.952, 23.668], [1.181, 0.448, 18.928], [3.107, 9.452, 23.615], [4.324, 2.397, 20.089], [0.329, 0.703, 21.86], [3.048, 0.712, 21.664], [8.915, 1.782, 15.238], [0.8, 6.383, 16.255], [1.805, 4.196, 23.25], [8.35, 2.451, 23.623], [2.16, 5.622, 18.814], [0.34, 7.7, 21.85], [7.211, 2.78, 18.962], [8.313, 7.701, 21.65], [8.117, 0.853, 19.464], [0.342, 6.164, 18.15], [9.196, 9.496, 19.933], [0.665, 9.446, 23.666], [4.787, 4.024, 17.949], [4.043, 7.789, 17.793], [3.117, 4.759, 15.782], [1.801, 7.831, 10.995], [6.512, 0.498, 18.397], [5.438, 8.721, 9.985], [6.502, 10.44, 13.71], [5.727, 6.104, 17.532], [5.03, 7.859, 14.839], [8.638, 6.572, 15.183], [3.936, 7.386, 10.784], [9.0, 3.055, 13.701], [1.055, 9.39, 16.457], [1.52, 7.988, 15.165], [10.213, 8.098, 14.304], [6.365, 6.602, 15.334], [3.584, 0.696, 14.073]]}, "structure_after_r2SCAN": {"cell_angstrom": [10.5, 10.5, 29.0], "elements": "O Si O O O O Si O O O Si O O O Si O O Si O Si O Si O O O Si O Si Si O Si Si O O O O Si O O O O O Si O O O O O Si Si Si Si O O O O O O O O Si O O Si Si Si O O Si O Si O Hf O O O Hf Hf Hf O O O Hf Hf O O O Hf Hf O O Hf O O O O Hf O O Hf Hf Hf O O O O O O Hf O Hf O O O O O Hf O Hf Hf O Hf O Hf O O O O O O Hf O Hf O O O O O Hf Hf O O O O Na Na O Na Na Na Sn Na O O O Sn O O O", "tags": "101011110110010110111010100010111101110000100001001010100100000101101100222222211122122112121111122112221122211121212121212121212211221212111211111111111111111", "positions_angstrom": [[5.73, 2.236, 13.406], [9.276, 6.598, 9.044], [1.206, 10.076, 10.16], [2.996, 5.014, 5.327], [6.742, 1.145, 11.404], [8.328, 8.262, 12.749], [8.762, 4.031, 12.386], [9.23, 0.82, 10.35], [1.563, 6.036, 7.058], [8.712, 6.508, 10.562], [0.102, 0.437, 11.026], [9.256, 2.443, 7.612], [2.486, 1.594, 9.051], [10.336, 10.026, 12.305], [8.118, 1.306, 7.5], [7.355, 9.389, 10.312], [4.196, 5.267, 12.372], [5.619, 5.34, 8.598], [3.401, 0.31, 11.477], [2.676, 0.287, 10.022], [7.309, 3.666, 11.72], [3.418, 9.474, 7.581], [3.227, 3.168, 13.383], [8.483, 7.932, 8.526], [4.955, 9.246, 13.004], [4.455, 5.193, 6.03], [5.246, 6.572, 5.668], [1.819, 4.564, 6.394], [4.284, 2.202, 14.197], [4.248, 5.209, 7.688], [3.534, 10.061, 12.955], [0.777, 3.371, 10.548], [3.513, 7.211, 14.799], [9.968, 4.03, 11.263], [0.328, 7.123, 8.99], [6.351, 6.835, 11.97], [9.501, 9.212, 13.425], [2.191, 4.046, 11.039], [0.644, 3.569, 8.899], [4.739, 2.2, 7.744], [10.146, 8.079, 6.616], [4.772, 8.794, 7.005], [7.975, 6.853, 11.986], [6.522, 4.073, 8.079], [7.016, 1.912, 6.466], [3.622, 9.763, 9.184], [6.17, 6.789, 8.126], [8.891, 10.402, 14.372], [5.922, 2.996, 6.988], [5.887, 7.631, 6.752], [7.646, 0.398, 10.236], [8.675, 8.676, 7.1], [2.28, 9.099, 13.19], [8.685, 10.321, 7.149], [0.882, 1.86, 11.184], [0.257, 4.085, 6.291], [2.465, 3.141, 6.916], [8.578, 5.596, 12.897], [2.119, 8.528, 7.434], [7.323, 1.287, 8.915], [10.026, 3.853, 7.745], [3.101, 0.407, 6.848], [5.366, 3.873, 5.728], [4.926, 6.3, 11.324], [0.922, 7.451, 7.497], [6.134, 2.56, 11.858], [4.7, 2.964, 11.181], [9.201, 5.213, 8.145], [3.538, 3.848, 11.938], [5.437, 5.288, 10.151], [3.167, 1.871, 7.596], [7.318, 8.254, 6.262], [10.025, 2.697, 21.795], [8.67, 9.701, 23.256], [3.419, 6.196, 23.266], [8.67, 6.196, 23.257], [10.038, 6.196, 21.789], [7.368, 4.444, 22.895], [10.038, 9.698, 21.787], [9.651, 7.903, 17.536], [4.588, 2.777, 15.632], [6.851, 8.623, 18.546], [2.123, 7.946, 22.896], [7.375, 7.947, 22.887], [5.883, 9.596, 15.656], [8.611, 0.961, 21.306], [6.22, 2.699, 23.324], [0.581, 2.536, 17.828], [8.446, 7.793, 19.171], [3.362, 4.439, 21.315], [2.399, 3.044, 18.493], [2.115, 0.949, 22.903], [0.329, 2.492, 15.894], [4.227, 9.731, 19.56], [10.241, 4.487, 17.799], [7.623, 6.001, 18.714], [5.48, 9.687, 17.586], [0.967, 2.697, 23.325], [5.89, 4.444, 21.511], [5.915, 2.491, 17.253], [3.811, 4.453, 19.105], [4.785, 6.197, 21.793], [0.642, 4.444, 21.512], [6.23, 6.202, 23.315], [1.485, 8.245, 18.656], [9.894, 2.597, 19.623], [3.374, 7.949, 21.311], [5.889, 0.951, 21.511], [4.773, 2.698, 21.802], [9.971, 6.247, 19.716], [3.324, 1.137, 19.154], [4.658, 6.238, 19.731], [6.231, 9.695, 23.317], [7.45, 2.332, 15.971], [5.9, 7.948, 21.499], [9.55, 0.91, 17.45], [7.368, 0.95, 22.894], [4.382, 0.979, 17.506], [4.785, 9.698, 21.795], [0.33, 9.667, 17.766], [3.411, 2.7, 23.284], [3.377, 7.753, 19.142], [8.612, 4.438, 21.307], [8.724, 4.494, 19.19], [0.978, 6.2, 23.32], [1.456, 0.688, 18.555], [3.419, 9.7, 23.267], [4.641, 2.627, 19.716], [0.641, 0.951, 21.512], [3.36, 0.96, 21.316], [9.134, 1.791, 15.181], [1.13, 6.504, 15.985], [2.117, 4.444, 22.902], [8.662, 2.699, 23.275], [2.433, 5.876, 18.586], [0.652, 7.948, 21.502], [7.502, 3.009, 18.692], [8.625, 7.949, 21.302], [8.416, 1.098, 19.134], [0.646, 6.384, 17.857], [9.49, 9.747, 19.573], [0.977, 9.694, 23.318], [5.086, 4.32, 17.644], [4.28, 8.056, 17.457], [3.778, 4.989, 15.32], [1.795, 7.845, 11.042], [6.749, 0.721, 18.202], [5.284, 9.099, 10.653], [6.686, 10.617, 13.661], [5.959, 6.402, 17.383], [5.301, 8.007, 14.601], [8.795, 6.587, 15.085], [3.933, 7.401, 10.848], [9.076, 2.992, 13.576], [1.299, 9.585, 16.099], [1.735, 8.094, 14.9], [10.386, 8.074, 14.121], [6.505, 6.657, 15.154], [3.655, 0.715, 14.095]]}, "run_times": ["melt and quench of 2 cells with the learned potential PET-MAD, 64 runs (159 atoms): 3,221 to 5,228 s each on 4 vCPUs (AMD EPYC, Intel Xeon).", "r²SCAN relaxation, 124 runs (159 atoms): 97 to 925 s each on 16 vCPUs (AMD EPYC, Intel Xeon).", "HSE06 single point, 4 runs (159 atoms): 355 to 766 s each on 16 vCPUs (AMD EPYC, Intel Xeon)."]}